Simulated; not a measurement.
{"formula": "PuB2", "space_group": "P6/mmm", "property": "relaxed structure and formation energy", "method": {"name": "r²SCAN", "program": "dft", "known_error": "On compounds of Pa to Cm in our tests, with or without rVV10, it missed over 50 measured formation enthalpies by 0.07 to 0.08 eV per atom and 147 volumes by 2.2% on average."}, "notes": ["A learned potential took the relaxation's first steps, and DFT finished it. No distortion of lower symmetry was looked for, except any that an order of spins or orbitals brings, so the crystal may be unstable against one.", "The values with spin–orbit coupling rest on a further run, with no atom moved and the spins started along c. All the others leave it out. With Pa to Cm we haven't tested the coupling's effect on the formation energy, which can differ much between functionals.", "The hull is built from a list of measured and predicted phases of these elements, in the same method. Most of those were relaxed by a learned potential and then loosely by DFT, which in a few left the potential's cell as it was.", "In our tests the cohesive energies of Th to Cm missed by up to 1 eV per atom.", "The density takes Pu's mass number as 244.", "The states at the Fermi level are averaged over about 0.1 eV.", "Our list of phases has no other structure of this formula, so none was compared.", "A partly filled 5f shell has several states in r²SCAN, and a calculation can end in one that is up to 0.1 eV per atom above the lowest, with another gap and another ranking of the magnetic orders. In our tests, r²SCAN's volumes for metals with moments on plutonium ran from 6% too small to 10% too large.", "The moments on plutonium are the spins alone, without the orbital moment, which opposes the spin and is usually as large or larger. The real moments on plutonium, and their order, may be quite different, and in many such metals they vanish. With five 5f electrons plutonium's real moment is about 1 μB at most, and with six it is zero, so a larger spin here doesn't mean a larger real moment.", "Plutonium has no stable isotope, so this crystal is radioactive.", "DFT can miss strong correlation in the 5f bands of plutonium, so the real states at the Fermi level may be quite different.", "r²SCAN can give a metal moments that are too large, or that the real one lacks, and can choose the wrong order."], "caution": "Some of these results are doubtful; see the notes after them.", "structure": {"cell": {"a": 3.184, "c": 4.03}, "sites": [["Pu", "1a", 0, 0, 0], ["B", "2d", "1/3", "2/3", 0.5]], "relaxed_in": "r²SCAN", "before_relaxation": {"source": "a measured one from the Crystallography Open Database", "space_group": "P6/mmm", "cell": {"a": 3.186, "c": 3.949}, "sites": [["Pu", "1a", 0, 0, 0], ["B", "2d", "1/3", "2/3", 0.5]]}}, "values": {"formation_energy_eV_per_atom": -0.483, "energy_above_hull_meV_per_atom": 26, "cohesive_energy_eV_per_atom": 5.69, "band_gap_eV": 0.0, "states_at_fermi_level_per_eV_per_atom": 0.76, "unenhanced_sommerfeld_coefficient_mJ_per_K2_per_mol_of_atoms": 1.8, "density_g_per_cm3": 12.47, "volume_Å3_per_atom": 11.79, "magnetic_order": "antiferromagnetic", "kind_of_order_is_decided_in_this_method": true, "net_moment_μB_per_formula_unit": 0.0, "formation_energy_with_spin_orbit_eV_per_atom": -0.533, "band_gap_with_spin_orbit_eV": 0.0, "states_at_fermi_level_with_spin_orbit_per_eV_per_atom": 0.78, "dimensions_of_bonding": 3, "is_polar": false, "nearest_neighbours_Å": {"B–B": 1.84, "Pu–B": 2.73}, "neighbours": {"Pu": "12 B at 2.73 Å and 6 Pu at 3.18 Å", "B": "3 B at 1.84 Å and 6 Pu at 2.73 Å"}, "lowest_mixture_of_other_formulas": [{"formula": "PuB4", "space_group": "P4/mbm", "share_of_atoms": 0.833, "formation_energy_eV_per_atom": -0.605, "structure_is_from": "the Materials Project"}, {"formula": "Pu", "space_group": "C2/m", "share_of_atoms": 0.167, "formation_energy_eV_per_atom": -0.025, "lies_below_the_elements_reference": true, "structure_is_from": "the Materials Project"}], "energy_above_that_mixture_meV_per_atom": 26}, "measured": ["Measured at an unlisted temperature: a = 3.186 Å and c = 3.949 Å (Chipaux et al., Journal of the Less Common Metals, 1989; COD 1510812). The relaxed volume is 1.9% larger.", "Measured: density 12.81 g/cm³ (X-ray).", "Measured: density 12.47 g/cm³ (hexagonal).", "Measured: volume 11.38 Å³/atom (diffraction).", "Measured: volume 11.57 Å³/atom (diffraction)."], "notes_on_the_results": {"notes": ["The formation energy is relative to distorted δ-Pu (not its usual form, antiferromagnetic in r²SCAN, unlike the real metal) and α-rhombohedral B.", "The relaxed crystal is itself among the listed phases, one from the Materials Project, and the Materials Project or the COD lists a sample in its space group.", "In its magnetic order, a distortion strains the crystal by up to 0.8%, which is averaged out in the structure that is given."]}, "run_times": {"relaxation_and_ground_state": ["r²SCAN single point, 8 runs (spin-polarised): from 5 s (3 atoms, 384 k-points) to 78 s (6 atoms, 720 k-points, light settings) on 4 vCPUs (AMD EPYC), summing to 3.6 min.", "r²SCAN single point, 3 runs (12 atoms, 360 k-points, spin-polarised, light settings): 17 to 22 s each on 16 vCPUs (AMD EPYC), summing to 60 s.", "r²SCAN relaxation (3 atoms, 1,440 k-points, spin-polarised, 6 steps): 38 s on 4 vCPUs (AMD EPYC).", "r²SCAN relaxation, 3 runs (spin-polarised): from 40 s (3 atoms, 7,497 k-points, 6 steps) to 63 s (6 atoms, 1,188 k-points, 5 steps) on 16 vCPUs (AMD EPYC), summing to 2.6 min.", "r²SCAN single point with band energies (6 atoms, 1,188 k-points, bands at 490 k-points, spin-polarised): 32 s on 16 vCPUs (AMD EPYC).", "r²SCAN single point with density of states (6 atoms, 324 k-points, 2,592-point k-mesh for the density of states, spin-polarised): 17 s on 16 vCPUs (AMD EPYC).", "r²SCAN+SOC single point with density of states (6 atoms, 324 k-points, 2,592-point k-mesh for the density of states): 68 s on 16 vCPUs (AMD EPYC).", "Together these used 1.8 vCPU-hours."]}}